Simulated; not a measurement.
{"title": "CH₂F₂ breaking its C–F bond, on bare rutile SnO₂(110)", "sort": "an etchant's dissociation", "process": "chemical etching, by neutral molecules or atoms in a vacuum, with no ions, light or solvent", "equation": "the surface + CH₂F₂(g) → CH₂F (on 1 O and 1 Sn) + F (on 1 Sn)", "notation": "A star marks an atom that is bound to the rest of the solid, a dot a dangling bond, and (g) one molecule or atom in the gas.", "surface": "bare rutile SnO₂(110).", "molecules": ["CH₂F₂, difluoromethane"], "series": [{"series": "A molecule breaks one of its bonds on a bare surface (the surface: bare rutile SnO₂(110))", "what_changes": "the etchant", "here": "CH₂F₂"}, {"series": "A molecule breaks one of its bonds on a bare surface (the etchant: CH₂F₂)", "what_changes": "the surface and its site", "here": "bare rutile SnO₂(110)"}], "method": {"slab": "The slab was cut from the bulk crystal, with 4 trilayers, of which the lowest 2 are held. Its back is bare and relaxed. For this record DFT relaxed all but the 72 held atoms of the slab's 144 (Sn₄₈O₉₆), in a periodic cell of 11.71 by 11.71 Å at 70° (1.29 nm²) that is 27.5 Å high. The cell's sides and the held atoms' places were set beforehand, with our DFT code, another plane-wave PAW code.", "dft": "Plane-wave PAW DFT in VASP 6.6.1, with a cutoff of 500 eV, the Γ point alone, Gaussian smearing of 0.01 eV and a dipole correction. Each gas is one molecule in a box, at the same cutoff. The PAW datasets are VASP's C_GW_new, F_GW_new, H_GW, O_GW_new and Sn_d, whose projectors are applied in real space on slabs. Structures were converged on r²SCAN+rVV10's own forces, to 0.03 eV/Å unless a doubt says otherwise, by our optimiser, in which a learned potential only chooses the next point. Each energy is then a single point from a fresh start, with its total moment held at a whole number. Where a closed shell on a slab had orbitals that polarise easily, or a narrow gap, a start with opposed moments was tried too, and a triplet if that won, if the gap was narrow or, in r²SCAN+rVV10, if one atom had filled and empty levels close together. A molecule with a small gap was tried at other total moments. Other methods began from r²SCAN+rVV10's moments, and on a slab kept an open shell's total. The lowest state is given, and that search can miss a lower one. The values in HSE06-D3(BJ), rev-vdW-DF2 and RPBE are such single points on r²SCAN+rVV10's structures, and not those methods' own minima or saddles. RPBE has no dispersion term, so can put a state that dispersion binds, as it does a large adsorbed molecule, far too high. Short launches in RPBE start each run, seed its spins, and print the charges of r²SCAN+rVV10's orbitals, which they then hold still. Their energies and forces, of which VASP can warn, aren't used. HSE06's exact exchange is on VASP's coarser grid (PRECFOCK = Fast), which by an estimate puts about 1% of such cases off by 0.02 to 0.05 eV, or over 10% of a small value.", "search": "Paths were searched with the potential PET-MAD (PET-MAD-S 1.6, learned from r²SCAN without spin), with D3(BJ) added. From 1 choice of reacting atoms it relaxed 112 poses with the bonds half made, tried to climb from 16 of them to saddles, and drove the bonds from 10 other starts, and found 10 paths, repeats included. One of the lowest paths was then tried in DFT. Each saddle has a negative curvature in DFT, and was followed down on both sides. A lower path, or another reaction altogether, may exist. Any barrier between the gas and the path's start wasn't searched for in DFT. Beside those counts, a second search from 40 new starts, with another learned potential, offered DFT no further path. The lowest product was sought from poses of the whole gas, and then by 206 relaxations in another learned potential, with the fragments set down at random sites or as in like cases' products. DFT relaxed 2 of the forms that those searches gave. The times that are listed leave out those searches' runs on the potentials.", "zero_point_terms": "They are harmonic, from the vibrations of 14 atoms at and around the reacting bonds, with all the others held. DFT's are from central differences of 0.03 Å, which soften the turning of an X–H, so that a free H₂'s or HF's reads up to about 200i cm⁻¹. "}, "known_errors": ["This sort of step hasn't been checked against measurements. Where 17 saddles from the same search were set against experiments, mostly for small molecules on silicon and metals, r²SCAN+rVV10's energy from the gas was off by 0.38 eV on average (70% of their mean size), and too low in 16. These checks, and any counts of repeated searches, are from calculations in our DFT code, another code. The quickest 26 of 28 steps that were searched afresh in both codes had the same sort of outcome, though in one a search found only a part of the path. Their r²SCAN+rVV10 barriers and other energies differed by a mean 0.018 eV (under 2%), and by at most 0.05 eV but for two reaction energies (0.13 and 0.28 eV), whose searches probably found different products. The other 2 weren't compared.", "In a random 44 steps with a whole barrier, a harder search from another seed moved that by a mean 0.04 eV (3%), and lowered no highest saddle by over 0.05 eV, but in two it found only a barrier 0.3 or 0.5 eV (5 or 48%) higher. Of eight with a partial or stray path, it lowered one by 1.05 eV (75% of those barriers' mean). Of 11 with no barrier, it gave a saddle in one. ", "Energies are electronic ones, extrapolated to no smearing, with no zero-point, thermal or entropy terms and no spin–orbit coupling. They hold for this slab and coverage, and the slab's size wasn't varied for this case.", "The usual search tries only some starts, at nearby pairs of sites, so for a dissociation it can miss a much easier route, such as an attack from another side or by a farther atom."], "doubts": ["Binding on this face changes with the number of layers. On the bare slab, split water is bound about 0.1 eV (6%) more weakly than with five or six."], "reacting_bonds": {"mechanism_searched": "One C–F bond parts. The halves were drawn towards open atoms of the surface, but are free to end anywhere, or to part further.", "site_and_mechanism": "with F drawn to Sn and C to O", "bonds_to_break": ["F148–C145"], "pairs_that_the_search_drew_together": ["Sn115–F148", "O139–C145"]}, "outcome": "One saddle was found on the path.", "values": [{"quantity": "barrier", "definition": "The energy of the saddle less that of the adsorbed complex. The path itself starts 0.19 eV above the latter, and no barrier between those two was calculated.", "eV": {"r²SCAN+rVV10": 1.11, "HSE06-D3(BJ)": 1.24, "rev-vdW-DF2": 1.04, "RPBE": 1.08}, "agreement": "The slab's 3 methods with dispersion span 0.20 eV, or 18% of r²SCAN+rVV10's value.", "zero_point_term_to_add_eV": {"r²SCAN+rVV10": -0.04}}, {"quantity": "saddle's energy from the gas", "definition": "The energy of the saddle less that of the reactants apart. It's negative where the saddle lies below the gas's level.", "eV": {"r²SCAN+rVV10": 0.13, "HSE06-D3(BJ)": 0.46, "rev-vdW-DF2": 0.32, "RPBE": 1.06}, "agreement": "The slab's 3 methods with dispersion agree on the sign, and span 0.33 eV, or 254% of r²SCAN+rVV10's value. RPBE, without dispersion, has the same sign as r²SCAN+rVV10.", "zero_point_term_to_add_eV": {"r²SCAN+rVV10": 0.01}}, {"quantity": "reverse barrier", "definition": "The energy of the saddle less that of the path's end.", "eV": {"r²SCAN+rVV10": 2.59, "HSE06-D3(BJ)": 2.71, "rev-vdW-DF2": 2.36, "RPBE": 2.26}, "agreement": "The slab's 3 methods with dispersion span 0.35 eV, or 14% of r²SCAN+rVV10's value.", "zero_point_term_to_add_eV": {"r²SCAN+rVV10": -0.02}}, {"quantity": "adsorption energy", "definition": "The energy of the adsorbed complex less that of the reactants apart. It's negative where the gas binds, before it reacts. Only places near the reacting sites were searched.", "eV": {"r²SCAN+rVV10": -0.98, "HSE06-D3(BJ)": -0.78, "rev-vdW-DF2": -0.72, "RPBE": -0.02}, "agreement": "The slab's 3 methods with dispersion agree on the sign, and span 0.26 eV, or 27% of r²SCAN+rVV10's value.", "zero_point_term_to_add_eV": {"r²SCAN+rVV10": 0.05}}, {"quantity": "reaction energy", "definition": "The energy of the path's end less that of the reactants apart. It's negative where the step releases energy. The product is the minimum in which this path ends, and may not be the lowest.", "eV": {"r²SCAN+rVV10": -2.46, "HSE06-D3(BJ)": -2.25, "rev-vdW-DF2": -2.04, "RPBE": -1.19}, "agreement": "The slab's 3 methods with dispersion agree on the sign, and span 0.42 eV, or 17% of r²SCAN+rVV10's value. RPBE, without dispersion, has the same sign as r²SCAN+rVV10.", "zero_point_term_to_add_eV": {"r²SCAN+rVV10": 0.03}}], "rate_constants": {"about": "log₁₀ of rates in s⁻¹ over one saddle at one site, by harmonic transition-state theory. Each takes its method's energies, and r²SCAN+rVV10's quantum vibrations of the atoms that the zero-point terms cover, with those under 50 cm⁻¹ raised to that. The spread is that of the methods with dispersion. It isn't the whole error, since tunnelling, other paths, anharmonic motion and the other atoms' entropy are left out. None is given where a barrier is too low for the theory, or from a molecule that the method binds by under 3kT. They haven't been checked against measurements, and aren't rates of growth or etching.", "tables": [{"of": "From the gas over the saddle. It's for a free site and an ideal gas at 1 Torr, and holds while adsorbed molecules mostly desorb again. None is given where they would mostly fill the site.", "rates": [{"celsius": 25, "log10_per_second": {"r²SCAN+rVV10": null, "HSE06-D3(BJ)": null, "rev-vdW-DF2": -5.2, "RPBE": -17.8}}, {"celsius": 250, "log10_per_second": {"r²SCAN+rVV10": -0.7, "HSE06-D3(BJ)": -3.9, "rev-vdW-DF2": -2.6, "RPBE": -9.7}, "spread_in_decades": 3.2}, {"celsius": 600, "log10_per_second": {"r²SCAN+rVV10": 0.2, "HSE06-D3(BJ)": -1.7, "rev-vdW-DF2": -0.9, "RPBE": -5.2}, "spread_in_decades": 1.9}]}, {"of": "From the adsorbed complex over the saddle. The molecule can desorb instead, so this doesn't rank gases by how readily they react.", "rates": [{"celsius": 25, "log10_per_second": {"r²SCAN+rVV10": -6.0, "HSE06-D3(BJ)": -8.2, "rev-vdW-DF2": -4.9, "RPBE": null}, "spread_in_decades": 3.3}, {"celsius": 250, "log10_per_second": {"r²SCAN+rVV10": 1.9, "HSE06-D3(BJ)": 0.6, "rev-vdW-DF2": 2.5, "RPBE": null}, "spread_in_decades": 1.9}, {"celsius": 600, "log10_per_second": {"r²SCAN+rVV10": 6.1, "HSE06-D3(BJ)": 5.3, "rev-vdW-DF2": 6.5, "RPBE": null}, "spread_in_decades": 1.2}]}, {"of": "Backwards from the path's end over the saddle.", "rates": [{"celsius": 25, "log10_per_second": {"r²SCAN+rVV10": -30.8, "HSE06-D3(BJ)": -32.8, "rev-vdW-DF2": -26.9, "RPBE": -25.2}, "spread_in_decades": 5.9}, {"celsius": 250, "log10_per_second": {"r²SCAN+rVV10": -12.0, "HSE06-D3(BJ)": -13.1, "rev-vdW-DF2": -9.8, "RPBE": -8.8}, "spread_in_decades": 3.3}, {"celsius": 600, "log10_per_second": {"r²SCAN+rVV10": -2.0, "HSE06-D3(BJ)": -2.7, "rev-vdW-DF2": -0.7, "RPBE": -0.1}, "spread_in_decades": 2.0}]}]}, "notes": ["A separate search over sites and conformers found no product of this equation alone that lies more than 0.05 eV below this path's."], "states": {"about": "All of these are r²SCAN+rVV10's, unless a key names another method. An atom's number is its place in the cell, and a bonded neighbour is any atom within about 1.3 times the sum of the covalent radii, which at a saddle can be a mere contact. Energies count from the surface before the step, with any arriving gas far away. An imaginary wavenumber is from DFT's curvature along a direction that the optimiser's model gave, so its size is roughly a lower limit. Stiff vibrations are the harmonic ones above 1300 cm⁻¹, of the atoms around the reacting bonds alone. A slab's gap and edges are those of the whole thin slab at its k-points, surface states and underside included, so they aren't the material's own. Where a molecule has no bound empty level, its LUMO is a state of its box. The dipole is the whole cell's, and is positive where its positive end is on top. Bader's charges are from VASP's smooth valence density, in basins that critic2 found, and in tests lay up to 0.23 e from those of our DFT code (about 6% of Si's, and 10% of H's). ", "in_order": [{"state": "the surface before the step", "is": "a minimum", "bonded_neighbours_Å": {"Sn115": "O103 1.99, O133 2.05, O138 2.05, O127 2.05, O132 2.05", "O139": "Sn126 1.98, Sn121 1.98"}, "bader_charges_e": {"Sn115": 2.49, "O139": -1.19}, "gap_eV": {"r²SCAN+rVV10": 1.41, "HSE06-D3(BJ)": 2.39}, "band_edges_from_the_vacuum_eV": {"r²SCAN+rVV10": {"highest_filled": -7.83, "lowest_empty": -6.43}, "HSE06-D3(BJ)": {"highest_filled": -8.66, "lowest_empty": -6.28}}, "dipole_e_Å": -0.03}, {"state": "the arriving gas", "is": "a molecule of CH₂F₂", "lengths_Å": {"F148–C145": 1.36}, "stiff_vibrations_per_cm": [1437, 1518, 3028, 3103], "bonded_neighbours_Å": {"C145": "H146 1.09, H147 1.09, F148 1.36, F149 1.36", "F148": "C145 1.36"}, "bader_charges_e": {"C145": 1.16, "F148": -0.67}, "homo_lumo_gap_eV": {"r²SCAN+rVV10": 8.4, "HSE06-D3(BJ)": 9.16}}, {"state": "the adsorbed complex", "is": "a minimum off the path, the lowest that was found with the gas whole, which may lie at another site", "energy_eV": -0.98, "lengths_Å": {"F148–C145": 1.39, "F149–Sn116": 2.51, "F148–Sn115": 2.52}, "stiff_vibrations_per_cm": [1406, 1504, 3092, 3197], "bonded_neighbours_Å": {"Sn115": "O103 2.00, O133 2.04, O127 2.04, O138 2.05, O132 2.05, F148 2.52", "Sn116": "O104 2.00, O133 2.04, O127 2.04, O134 2.05, O128 2.05, F149 2.51", "C145": "H146 1.09, H147 1.09, F148 1.39, F149 1.39", "F148": "C145 1.39, Sn115 2.52", "F149": "C145 1.39, Sn116 2.51"}, "bader_charges_e": {"Sn115": 2.53, "Sn116": 2.53, "C145": 1.01, "F148": -0.68, "F149": -0.68, "sum over the atoms from the gas": 0.02}, "gap_eV": {"r²SCAN+rVV10": 1.46, "HSE06-D3(BJ)": 2.44}, "dipole_e_Å": 0.47, "other_bonds_since_the_reactants": "Sn116–F149 formed"}, {"state": "the path's start", "is": "a minimum", "energy_eV": -0.8, "lengths_Å": {"F148–C145": 1.44, "Sn115–F148": 2.3, "O139–C145": 2.92}}, {"state": "the saddle", "is": "a saddle", "energy_eV": 0.13, "lengths_Å": {"F148–C145": 1.99, "Sn115–F148": 2.06, "O139–C145": 2.25}, "imaginary_wavenumber_per_cm": 281, "stiff_vibrations_per_cm": [1458, 3178, 3392], "bonded_neighbours_Å": {"Sn115": "O127 2.05, O132 2.05, O103 2.07, O133 2.09, O138 2.09, F148 2.06", "O139": "Sn126 2.03, Sn121 2.03", "C145": "H147 1.07, H146 1.07, F149 1.28", "F148": "Sn115 2.06"}, "bader_charges_e": {"Sn115": 2.58, "O139": -1.18, "C145": 0.83, "F148": -0.67, "sum over the atoms from the gas": -0.03}, "gap_eV": {"r²SCAN+rVV10": 1.46, "HSE06-D3(BJ)": 2.44}, "dipole_e_Å": 0.29}, {"state": "the path's end", "is": "a minimum", "energy_eV": -2.46, "lengths_Å": {"F148–C145": 4.3, "Sn115–F148": 1.93, "O139–C145": 1.34}, "stiff_vibrations_per_cm": [1380, 1495, 3063, 3160], "bonded_neighbours_Å": {"Sn115": "F148 1.93, O132 2.07, O127 2.07, O103 2.10, O133 2.10, O138 2.10", "O139": "C145 1.34, Sn121 2.19, Sn126 2.19", "C145": "H147 1.09, H146 1.09, O139 1.34, F149 1.52", "F148": "Sn115 1.93"}, "bader_charges_e": {"Sn115": 2.6, "O139": -1.25, "C145": 0.93, "F148": -0.73, "sum over the atoms from the gas": -0.13}, "gap_eV": {"r²SCAN+rVV10": 1.46, "HSE06-D3(BJ)": 2.44}, "dipole_e_Å": 0.18, "other_bonds_since_the_reactants": "Sn118–F149 formed"}]}, "structures": {"about": "Positions in Å of the reacting groups and the atoms that hold them, with the vacuum along +z. The minima and saddles are r²SCAN+rVV10's. The slab is periodic in its plane, so two bonded atoms may be printed a cell apart.", "the path's start": "O103 9.79 2.75 15.37; Sn115 9.78 2.75 17.40; Sn118 13.63 -2.75 17.32; Sn121 13.02 0.92 17.70; Sn126 10.39 -0.91 17.71; O127 10.39 4.71 17.58; O132 7.74 2.85 17.58; O133 11.83 2.65 17.59; O138 9.17 0.80 17.59; O139 11.68 0.04 18.89; C145 10.38 1.92 20.72; H146 11.46 1.98 20.57; H147 9.95 0.93 20.58; F148 9.79 2.76 19.70; F149 10.01 2.47 21.87", "the saddle": "O103 9.79 2.74 15.42; Sn115 9.74 2.81 17.48; Sn118 13.63 -2.75 17.32; Sn121 13.03 0.93 17.67; Sn126 10.38 -0.93 17.67; O127 10.40 4.75 17.49; O132 7.69 2.85 17.49; O133 11.82 2.65 17.62; O138 9.18 0.81 17.63; O139 11.74 -0.05 18.90; C145 10.72 1.41 20.28; H146 11.54 1.94 19.84; H147 9.94 0.83 19.83; F148 9.67 2.92 19.54; F149 10.75 1.36 21.56", "the path's end": "O103 9.78 2.75 15.43; Sn115 9.77 2.78 17.53; Sn118 13.60 -2.71 17.40; Sn121 13.09 1.00 17.55; Sn126 10.29 -0.96 17.55; O127 10.41 4.74 17.50; O132 7.70 2.85 17.51; O133 11.86 2.63 17.51; O138 9.18 0.76 17.52; O139 11.83 -0.18 18.90; C145 12.29 -0.83 19.98; H146 13.01 -0.24 20.55; H147 11.49 -1.30 20.56; F148 9.85 2.67 19.46; F149 13.13 -2.03 19.58"}, "run_times": ["search for the step's paths with the learned potential PET-MAD and D3(BJ) (149 atoms): 2,565 s on 16 vCPUs (AMD EPYC).", "starts for a second search with the learned potential PET-MAD and D3(BJ) (149 atoms): 732 s on 8 vCPUs (AMD EPYC).", "searches for saddles and their ends with a learned potential, and not DFT (149 atoms): 44 s on one shared H100.", "r²SCAN+rVV10 relaxation in VASP, with the learned potential PET-MAD choosing the steps (144 atoms): 1,544 s on 16 vCPUs (AMD EPYC).", "r²SCAN+rVV10 single point in VASP, after a rough start in RPBE, 8 runs (144 to 149 atoms): 361 to 749 s each on 32 vCPUs (AMD EPYC, Intel Xeon).", "r²SCAN+rVV10 relaxation of a molecule in VASP, with the learned potential PET-MAD choosing the steps (5 atoms): 182 s on 8 vCPUs (AMD EPYC).", "r²SCAN+rVV10 single point of a molecule in VASP, after a rough start in RPBE (5 atoms): 83 s on 8 vCPUs (Intel Xeon).", "r²SCAN+rVV10 search for saddles and their ends in VASP, with the learned potential PET-MAD choosing the steps (149 atoms): 4,750 s on 32 vCPUs (Intel Xeon).", "r²SCAN+rVV10 relaxation in VASP, with the learned potential PET-MAD choosing the steps, 4 runs (149 atoms): 592 to 1,609 s each on 32 vCPUs (AMD EPYC, Intel Xeon).", "rev-vdW-DF2 single point of a molecule in VASP, after a rough start in RPBE (5 atoms): 37 s on 8 vCPUs (AMD EPYC).", "RPBE single point of a molecule in VASP, after a rough start in RPBE (5 atoms): 20 s on 8 vCPUs (AMD EPYC).", "HSE06-D3(BJ) single point of a molecule in VASP, after a rough start in RPBE (5 atoms): 31 s on 8 vCPUs (AMD EPYC).", "rev-vdW-DF2 single point in VASP, after a rough start in RPBE, 4 runs (144 to 149 atoms): 834 to 1,094 s each on 16 vCPUs (AMD EPYC, Intel Xeon).", "RPBE single point in VASP, after a rough start in RPBE, 4 runs (144 to 149 atoms): 995 to 1,283 s each on 16 vCPUs (AMD EPYC, Intel Xeon).", "HSE06-D3(BJ) single point in VASP, after a rough start in RPBE, 4 runs (144 to 149 atoms): 1,513 to 2,020 s each on 32 vCPUs (AMD EPYC, Intel Xeon).", "r²SCAN+rVV10 force constants by finite differences in VASP, 4 runs (144 to 149 atoms): 10,863 to 15,240 s each on 32 vCPUs (AMD EPYC).", "r²SCAN+rVV10 force constants by finite differences in VASP (5 atoms): 788 s on 8 vCPUs (AMD EPYC)."]}